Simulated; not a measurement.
{"formula": "Ba2HfS4", "space_group": "I4/mmm", "property": "lattice thermal conductivity", "of": {"temperature_K": 600}, "method": {"name": "the phonons' Boltzmann equation with three-phonon, four-phonon and isotope scattering, and wave-like tunnelling between branches, on forces from r²SCAN+rVV10", "program": "The DFT code, phono3py 4.13 and FourPhonon 1.3, with our own scripts for the force constants", "known_error": "In our tests near 300 K, some in PBEsol, crystals that were too anharmonic for this method or had imaginary modes came out at 0.3 to 4 times the measured value."}, "notes": ["The crystal is taken as perfectly ordered, and any mixing of its elements on one kind of site, as in a solid solution, would usually lower the conductivity, and greatly if their masses differ widely.", "An element's sites are numbered in the order in which the structure lists them.", "Wavevectors q are in the reciprocal axes of the conventional cell.", "The values leave out spin–orbit coupling.", "The remaining notes are on the crystal's structure and ground state.", "The gap in r²SCAN+rVV10 is typically 20 to 30% too narrow, by our tests."], "caution": "Some of these results are doubtful; see the notes after them.", "structure": {"cell": {"a": 4.924, "c": 15.735}, "sites": [["Ba", "4e", 0, 0, 0.3579], ["Hf", "2a", 0, 0, 0], ["S", "4c", 0, 0.5, 0], ["S", "4e", 0, 0, 0.1626]], "relaxed_in": "r²SCAN+rVV10", "starting_structure": "a calculated one from the Materials Project"}, "values": {"conductivity_W_per_m_K": null}, "ground_state": {"method": "r²SCAN+rVV10", "program": "dft", "energy_above_hull_meV_per_atom": 1, "magnetic_order": "none"}, "notes_on_the_results": {"notes": ["The conductivity isn't settled, since at 600 K the calculated widths of its phonons are on average 20.5% of their frequencies, counting none as over 100%, and we trust this perturbation theory only up to 8%. Without four-phonon scattering, whose calculated rates are unsure once they are so high, the mean width would be 11.9%. The fitted force constants give no imaginary phonon.", "The solution itself came to 0.78 W/(m K), as a mean over directions. That and the figures below may be far off, and count as no values. In our tests, crystals that were too anharmonic mostly came out at 0.4 to 0.9 times their measured conductivities, but CuI at 4 times. The force constants were fitted to the forces in 98 randomly displaced supercells, with Born charges found by perturbation theory with r²SCAN.", "By direction, the solution came to 0.82 W/(m K) in the plane of a and b, and 0.72 along c.", "The heat capacity is 1.49 MJ/(m³ K). In displacements as large as classical thermal motion's, the cubic forces are 25% of the harmonic ones. The strongest bonds set that figure, which says little of a loosely held atom. Over all the modes, most of which carry little heat, the phonons' widths are on average 20.5% of their frequencies, and would be 11.9% without four-phonon scattering. Four-phonon collisions make 29% of the scattering of those that carry the heat.", "Half of the heat is carried by phonons below 43 cm⁻¹, and nine tenths below 277, in a spectrum that reaches 473 and whose widest gap runs from 229 to 268. Half is carried by free paths of over 3.6 nm, in modes that hold 1.0% of the heat capacity. Half is carried by phonons that are faster than 2.3 km/s, and half by those that live longer than 1.7 ps. These medians follow whichever modes still carry the heat, so more scattering can raise them.", "By frequency, in steps of 50 cm⁻¹ from zero, the shares of the heat are 55, 13, 10, 11, 1, 5 and 2%, with 4% above 350. By branch, counted from the lowest at each wavevector, the first 6 carry 18, 18, 20, 1, 2 and 2%, and the other 15 together 38%.", "These are the 8 modes with the largest shares of the heat on this mesh of 1,690 wavevectors, each with its number of equivalent wavevectors, its frequency, speed and lifetime, and their joint share: branch 3 at q = (1/13, 0, 1/5), ×8, 30 cm⁻¹, 4.3 km/s, 9.1 ps, 5.4%; branch 3 at q = (1/13, 0, 0), ×4, 26 cm⁻¹, 4.6 km/s, 10 ps, 4.5%; branch 3 at q = (0, 0, 1/5), ×2, 21 cm⁻¹, 4.8 km/s, 18 ps, 3.2%; branch 1 at q = (0, 0, 1/5), ×2, 9 cm⁻¹, 2.1 km/s, 86 ps, 2.8%; branch 2 at q = (0, 0, 1/5), ×2, 9 cm⁻¹, 2.1 km/s, 86 ps, 2.8%; branch 1 at q = (1/13, 0, 0), ×4, 11 cm⁻¹, 2.2 km/s, 28 ps, 2.7%; branch 2 at q = (1/13, 0, 1/5), ×8, 20 cm⁻¹, 2.9 km/s, 8.0 ps, 2.2%; branch 1 at q = (1/13, 0, 1/5), ×8, 15 cm⁻¹, 2.2 km/s, 11 ps, 1.7%. The modes nearest Γ also stand for the longer waves that the mesh misses, so their shares, and those of the lowest frequencies, depend on the mesh. The four-phonon rates are sampled at random, so the lifetime and share of a mode that is scattered mostly that way can be far off.", "It would be 32% higher without four-phonon scattering, the same with one isotope of each element, and the same by relaxation times, which treat every collision as resisting the flow. Tunnelling between modes gives 35% of it, or 0.28 W/(m K), which is left out of the shares of the heat above. Our own correction for the longest sound waves, which phono3py's mesh samples poorly, gives 8% of the conductivity. In grains of 100 nm, whose walls scatter every phonon, it is 0.71 W/(m K), or 91% as much. Of the heat in those grains, tunnelling aside, half is carried below 67 cm⁻¹ and nine tenths below 288, and the lowest three branches carry 49%. With the bulk crystal's tunnelling, the conductivity within such a grain is 0.76 W/(m K) along a, 0.76 along b and 0.60 along c. Tunnelling isn't calculated again for the mean values without four-phonon scattering, with one isotope of each element and in grains, but is held at 0.28 W/(m K).", "By the fitted force constants, the lowest optical mode at Γ is 61 cm⁻¹, moving the atoms mostly perpendicular to c, with 100% of its kinetic energy on Ba; and the lowest mode of the waves that double the cell, at q = (1/2, 1/2, 0), is 14 cm⁻¹, with 66% of its kinetic energy on S (42% on S2 and 23% on S1) and 34% on Ba. Under 40 cm⁻¹ the fit can be off by tens of cm⁻¹, and can hide a weak instability.", "At 600 K its phonons are strongly damped. Heat then also shifts their frequencies, which is left out, and can change the value by a third or more.", "In its harmonic spectrum, by frozen waves, a mode at Γ or on the zone's boundary is too soft, beside the calculation's noise, to be sure of its frequency or that it's real."]}, "run_times": {"this_property": ["Drawing of randomly displaced supercells: 1 s on 4 vCPUs (AMD EPYC).", "r²SCAN+rVV10 single point, 66 runs: from 6 s (35 atoms, 6 k-points) to 25 s (35 atoms, 3×3×3 k-mesh) on 16 vCPUs (AMD EPYC), summing to 12 min.", "r²SCAN+rVV10 single point, 36 runs: from 17 s (21 atoms, 12 k-points) to 26 s (28 atoms, 2×2×2 k-mesh) on 4 vCPUs (AMD EPYC), summing to 13 min.", "r²SCAN DFPT permittivity and Born charges with their ground state (7 atoms, 147 k-points, further k-points of its own for the field's response): 28 s on 16 vCPUs (AMD EPYC).", "phono3py and FourPhonon, phonon Boltzmann transport with three-phonon scattering and randomly sampled four-phonon processes, after a fit of force constants to given forces (7 atoms, 1,690 three-phonon q-points): 5.1 min on 16 vCPUs (AMD EPYC).", "Together these used 5.6 vCPU-hours."]}}